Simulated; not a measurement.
{"material": "amorphous SiO₂/largely crystalline HfO₂ with an oxide layer of 50% Al and 50% Ce, at 10.9×10¹⁴ cations/cm²", "family": "thinner and thicker dipole layers between amorphous silica and largely crystalline hafnia", "design": {"dopant": "Al", "codopant": "Ce", "share": 50, "cations": 12}, "added_cations_1e14_per_cm2": {"Al": 5.44, "Ce": 5.44}, "method": "Learned potentials made this structure. NEP89 quenched the two films, and PET-MAD relaxed them, and then, with every mass set to 25 u, melted the middle of the stack at 5000 K, held it at 3200 K for 4.5 ps, cooled it to 1400 K in 9 ps and then to 100 K, and relaxed it. r²SCAN at 500 eV (PAW, Γ point, dipole correction) then relaxed it for up to 12 steps, towards 0.12 eV/Å. Atoms tagged 0 stayed where the potentials put them, and those tagged 2 moved as one body. The undoped stacks' and crystalline oxides' values were calculated beforehand in the DFT code, with the same PAW files. A threshold shift is the vacuum step of a blank, which is the same stack with a layer of HfO₂, less this stack's. The blank's layer has as many cations as this one. What HSE06 adds to the blank is taken from a blank with eight. No cell was tested for whether bonds still join the silica to the hafnia.", "check_against_measurements": "At this dose the method failed its check. With La, Al and Y, mean shifts from the blank were 0.37 V off, where predicting no shift gives 0.29, though the three came out in the measured order. From the stack with no layer, which wasn't the check's zero, they were 0.20 V off. The measured values were interpolated or scaled from other doses, and the other elements and quantities are unchecked at this one. Measured with Al alone, in other stacks: +40 mV for each 10¹⁴/cm² (Suarez-Segovia et al., IEEE Electron Device Letters), and +0.12 V for 0.56 nm of its oxide (Zheng et al., IEEE Transactions on Electron Devices, 2022). No measured shift was compared for Ce.", "limits": "There is no silicon channel, gate metal or fixed charge, and the layer was put at the interface by hand. The potentials have no explicit long-range electrostatics. PET-MAD's energies favour large dipoles more than r²SCAN's do, so it probably exaggerates differences between layers. The slab's free faces can set its gap. The melt's height is fixed by an assumed volume for each oxide, which the added thickness mostly repeats.", "note": "This is one small glass. Its step scatters from glass to glass by 0.6 to 1.2 V, depending on the layer, so only the mean of many is a prediction. A state's shares are as the DFT code divides it among the atoms, and another division would give other shares.", "zero_of_the_shifts": "The blank only adds HfO₂ to HfO₂, which should shift nothing, yet its vacuum step lies 0.41 ± 0.05 V from that of the stack with no layer, for an unknown cause. So the zero of these shifts is unsure by about that much, and those from the blank were mostly more negative than the measured ones.", "threshold_shift_of_all_cells_V": {"mean": -0.475, "standard_error": 0.065, "cells": 122, "mean_from_the_stack_with_no_layer": -0.058}, "r2SCAN": {"vacuum_step_hafnia_less_silica_eV": -0.689, "slab_gap_eV": 0.925, "highest_filled_state_shares": {"Si": 0.0, "O": 0.94, "Hf": 0.06, "Ce": 0.0, "Al": 0.0}, "lowest_empty_state_shares": {"Si": 0.0, "O": 0.03, "Hf": 0.0, "Ce": 0.97, "Al": 0.0}, "threshold_shift_V": 0.047, "largest_force_left_eV_per_angstrom": 0.108, "dopants": {"Al": {"effective_coordination_number": 4.04, "oxygen_bond_angstrom": 1.772, "share_of_its_oxygens_on_Si": 0.5, "share_of_its_oxygens_on_Hf": 0.2}, "Ce": {"effective_coordination_number": 5.2, "oxygen_bond_angstrom": 2.243, "share_of_its_oxygens_on_Si": 0.41, "share_of_its_oxygens_on_Hf": 0.41}}, "Si_O_Si_bridges": 38, "oxygens_on_one_Si": 20, "O_O_bonds": 0}, "structure_from_the_learned_potentials": {"cell_angstrom": [10.5, 10.5, 31.0], "elements": "Si Si O O Si O Si O Si Si O O O O O O Si O O Si O O Si O O O O O Si O O O O Si O O Si Si O O Si O Si Si O O Si Si O O O O O O Si O O O O O O O Si O O Si O Si Si O O Si O O O O O O Hf O Hf O O O Hf O O O O O O O Hf O O Hf O O O Hf O Hf Hf Hf Hf O Hf O Hf Hf O Hf O O O O O Hf O O Hf Hf O O Hf Hf O O O O O O O O O Hf Hf O O O Hf O Hf Hf O O Ce O O O Ce Al Al O O O Ce Al O O Al O Ce Ce O O Al O O O O Ce O O O Al O", "tags": "010100001110000111011110010011111110011000011100010101100011100111101110222111122111211111221222111121221221211221212112212121111211122211211112111111111111111111111111111111111", "positions_angstrom": [[4.026, 0.804, 6.355], [8.774, 4.617, 10.446], [7.85, 9.579, 5.509], [8.075, 6.052, 10.148], [6.425, 9.243, 6.267], [7.815, 1.216, 8.723], [9.622, 6.257, 6.184], [5.628, 2.714, 9.002], [5.635, 8.121, 11.324], [2.829, 2.357, 10.824], [0.023, 6.176, 11.792], [0.784, 2.546, 5.664], [5.471, 4.987, 5.715], [0.204, 5.222, 5.484], [9.85, 6.064, 7.803], [6.121, 7.701, 9.843], [7.025, 2.275, 9.687], [3.746, 1.025, 11.049], [6.724, 6.075, 7.776], [6.652, 6.255, 9.372], [10.249, 4.424, 9.856], [3.628, 3.664, 10.398], [10.497, 1.266, 15.551], [9.876, 7.841, 5.837], [8.093, 5.905, 5.675], [4.407, 9.132, 11.196], [2.8, 4.302, 5.603], [1.184, 4.244, 7.677], [4.735, 0.747, 15.014], [6.788, 2.015, 11.257], [1.531, 6.152, 9.548], [1.92, 1.946, 9.539], [9.583, 7.11, 16.626], [4.722, 4.009, 9.281], [5.594, 5.182, 9.925], [3.598, 0.368, 7.888], [8.024, 10.09, 8.632], [1.557, 6.323, 11.183], [2.434, 5.32, 12.065], [4.524, 2.376, 6.199], [1.084, 0.961, 5.967], [5.212, 10.276, 5.883], [9.383, 9.387, 6.079], [8.278, 9.593, 11.759], [8.428, 0.474, 12.558], [6.016, 1.503, 14.315], [1.238, 4.073, 6.065], [2.177, 0.593, 8.677], [4.113, 4.438, 7.856], [4.766, 4.639, 13.598], [6.049, 7.687, 5.868], [2.184, 9.851, 9.719], [2.629, 0.649, 5.486], [8.342, 9.611, 10.142], [4.847, 6.253, 13.565], [6.734, 9.429, 7.869], [9.28, 9.691, 7.684], [1.032, 0.646, 7.555], [7.943, 3.582, 9.582], [2.07, 2.55, 12.244], [1.898, 7.86, 11.469], [10.432, 10.447, 5.386], [4.257, 4.004, 6.298], [5.059, 6.834, 12.074], [8.814, 4.291, 12.087], [3.112, 10.015, 11.042], [6.884, 8.811, 12.13], [0.467, 5.274, 8.697], [9.878, 5.27, 12.969], [0.39, 4.446, 13.874], [10.134, 10.369, 16.275], [6.55, 6.152, 6.182], [5.402, 9.815, 24.802], [7.868, 8.396, 23.46], [2.852, 9.939, 24.916], [1.03, 9.973, 21.28], [1.586, 6.591, 21.156], [0.166, 1.209, 22.96], [5.524, 6.801, 18.297], [10.375, 9.966, 24.959], [9.704, 1.392, 24.606], [5.762, 5.362, 16.864], [0.172, 8.196, 22.945], [4.262, 6.219, 20.057], [9.471, 4.73, 24.473], [3.422, 1.241, 14.25], [3.996, 7.699, 17.333], [6.346, 2.742, 20.749], [6.558, 5.117, 19.385], [5.276, 0.94, 19.178], [2.963, 6.596, 24.843], [7.892, 4.544, 23.289], [2.3, 3.043, 17.663], [0.467, 3.055, 24.752], [8.337, 6.422, 24.934], [6.623, 10.0, 23.233], [9.186, 4.597, 17.056], [2.498, 9.777, 16.688], [5.295, 5.021, 22.727], [5.1, 4.466, 20.71], [5.432, 1.34, 22.997], [3.701, 8.053, 20.901], [4.107, 8.278, 24.354], [1.797, 3.051, 23.227], [7.325, 1.575, 19.419], [2.62, 8.305, 22.94], [1.508, 10.002, 23.309], [9.27, 4.413, 20.543], [4.159, 1.092, 24.606], [4.689, 1.352, 21.065], [5.185, 8.398, 22.59], [9.529, 8.071, 24.511], [0.277, 6.482, 24.815], [3.723, 10.124, 20.907], [2.697, 4.843, 22.999], [9.008, 8.043, 20.742], [5.684, 1.782, 25.614], [7.198, 8.797, 20.274], [5.284, 8.499, 19.597], [8.554, 3.002, 25.315], [6.833, 6.37, 23.416], [8.248, 5.997, 20.064], [7.942, 0.912, 23.885], [3.755, 3.067, 21.174], [4.226, 4.979, 24.508], [0.461, 8.258, 20.247], [0.684, 8.226, 14.201], [3.433, 6.669, 14.28], [2.111, 1.386, 18.84], [3.383, 3.056, 24.677], [1.146, 2.863, 21.13], [10.29, 6.431, 19.166], [6.59, 7.938, 16.691], [5.455, 6.808, 24.79], [2.637, 1.187, 23.085], [1.59, 6.506, 23.245], [0.646, 4.746, 20.559], [6.807, 10.499, 21.27], [5.915, 4.335, 25.294], [9.279, 1.63, 19.746], [5.286, 3.371, 16.846], [7.0, 6.778, 21.436], [0.596, 1.09, 20.163], [6.744, 2.849, 24.375], [2.036, 10.138, 12.323], [7.231, 3.886, 15.304], [7.67, 6.009, 15.864], [1.101, 4.318, 18.576], [8.988, 6.313, 13.861], [10.453, 9.648, 18.926], [3.727, 10.059, 18.278], [0.915, 8.757, 12.554], [6.347, 8.562, 15.059], [4.708, 1.292, 16.555], [0.958, 2.263, 16.394], [0.532, 0.973, 14.076], [2.36, 7.768, 15.947], [0.064, 5.676, 17.513], [7.185, 2.564, 17.659], [7.546, 7.37, 18.726], [2.025, 1.127, 13.3], [9.042, 2.019, 15.365], [7.576, 2.269, 13.266], [8.934, 9.06, 17.337], [7.614, 10.1, 18.781], [1.493, 5.96, 16.485], [8.374, 3.16, 16.484], [2.414, 8.442, 19.438], [5.022, 9.654, 14.905], [3.425, 3.648, 15.992], [8.101, 8.782, 14.859], [2.608, 4.363, 13.985], [0.209, 4.859, 22.802], [9.59, 8.751, 12.338], [4.224, 3.566, 18.466], [9.436, 8.036, 14.057], [6.09, 6.939, 14.356]]}, "structure_after_r2SCAN": {"cell_angstrom": [10.5, 10.5, 31.0], "elements": "Si Si O O Si O Si O Si Si O O O O O O Si O O Si O O Si O O O O O Si O O O O Si O O Si Si O O Si O Si Si O O Si Si O O O O O O Si O O O O O O O Si O O Si O Si Si O O Si O O O O O O Hf O Hf O O O Hf O O O O O O O Hf O O Hf O O O Hf O Hf Hf Hf Hf O Hf O Hf Hf O Hf O O O O O Hf O O Hf Hf O O Hf Hf O O O O O O O O O Hf Hf O O O Hf O Hf Hf O O Ce O O O Ce Al Al O O O Ce Al O O Al O Ce Ce O O Al O O O O Ce O O O Al O", "tags": "010100001110000111011110010011111110011000011100010101100011100111101110222111122111211111221222111121221221211221212112212121111211122211211112111111111111111111111111111111111", "positions_angstrom": [[4.026, 0.804, 6.355], [8.749, 4.63, 10.427], [7.85, 9.579, 5.509], [8.046, 6.067, 10.146], [6.425, 9.243, 6.267], [7.815, 1.216, 8.723], [9.622, 6.257, 6.184], [5.628, 2.714, 9.002], [5.556, 8.076, 11.33], [2.801, 2.346, 10.842], [-0.026, 6.171, 11.817], [0.784, 2.546, 5.664], [5.471, 4.987, 5.715], [0.204, 5.222, 5.484], [9.85, 6.064, 7.803], [6.031, 7.681, 9.838], [7.033, 2.291, 9.664], [3.705, 1.006, 11.077], [6.724, 6.075, 7.776], [6.62, 6.255, 9.368], [10.235, 4.432, 9.86], [3.622, 3.638, 10.407], [10.378, 1.223, 15.539], [9.876, 7.841, 5.837], [8.093, 5.905, 5.675], [4.35, 9.117, 11.239], [2.8, 4.302, 5.603], [1.184, 4.244, 7.677], [4.631, 0.707, 15.033], [6.809, 2.058, 11.242], [1.513, 6.151, 9.566], [1.906, 1.939, 9.546], [9.448, 7.013, 16.64], [4.709, 3.996, 9.285], [5.586, 5.164, 9.93], [3.598, 0.368, 7.888], [8.024, 10.09, 8.632], [1.511, 6.303, 11.203], [2.374, 5.28, 12.07], [4.524, 2.376, 6.199], [1.084, 0.961, 5.967], [5.212, 10.276, 5.883], [9.383, 9.387, 6.079], [8.205, 9.549, 11.765], [8.276, 0.423, 12.589], [5.896, 1.502, 14.34], [1.238, 4.073, 6.065], [2.177, 0.593, 8.677], [4.113, 4.438, 7.856], [4.706, 4.592, 13.604], [6.049, 7.687, 5.868], [2.168, 9.844, 9.713], [2.629, 0.649, 5.486], [8.311, 9.603, 10.149], [4.759, 6.205, 13.578], [6.734, 9.429, 7.869], [9.28, 9.691, 7.684], [1.032, 0.646, 7.555], [7.943, 3.6, 9.534], [2.02, 2.531, 12.251], [1.846, 7.838, 11.503], [10.432, 10.447, 5.386], [4.257, 4.004, 6.298], [4.962, 6.802, 12.09], [8.753, 4.288, 12.064], [3.056, 10.0, 11.063], [6.829, 8.736, 12.118], [0.467, 5.274, 8.697], [9.799, 5.255, 12.972], [0.291, 4.404, 13.873], [10.003, 10.336, 16.261], [6.55, 6.152, 6.182], [5.2, 9.725, 24.855], [7.665, 8.305, 23.512], [2.65, 9.848, 24.968], [0.813, 9.886, 21.296], [1.397, 6.506, 21.199], [-0.035, 1.128, 23.004], [5.369, 6.706, 18.363], [10.173, 9.876, 25.011], [9.501, 1.302, 24.658], [5.627, 5.304, 16.887], [-0.028, 8.107, 23.001], [4.112, 6.127, 20.092], [9.268, 4.639, 24.525], [3.31, 1.17, 14.264], [3.862, 7.64, 17.377], [6.185, 2.64, 20.785], [6.394, 5.006, 19.4], [5.121, 0.846, 19.207], [2.761, 6.506, 24.896], [7.69, 4.454, 23.341], [2.157, 2.963, 17.697], [0.265, 2.965, 24.804], [8.134, 6.331, 24.986], [6.421, 9.91, 23.285], [9.031, 4.509, 17.119], [2.386, 9.688, 16.663], [5.102, 4.918, 22.779], [4.95, 4.374, 20.765], [5.229, 1.249, 23.049], [3.546, 7.966, 20.955], [3.904, 8.188, 24.406], [1.594, 2.961, 23.279], [7.173, 1.475, 19.449], [2.417, 8.215, 22.992], [1.306, 9.911, 23.362], [9.09, 4.303, 20.591], [3.956, 1.002, 24.659], [4.533, 1.268, 21.103], [4.996, 8.288, 22.646], [9.327, 7.98, 24.563], [0.074, 6.391, 24.867], [3.558, 10.041, 20.962], [2.495, 4.753, 23.051], [8.844, 7.922, 20.779], [5.482, 1.692, 25.666], [7.052, 8.716, 20.309], [5.132, 8.4, 19.66], [8.352, 2.911, 25.367], [6.63, 6.28, 23.468], [8.071, 5.891, 20.098], [7.74, 0.821, 23.937], [3.598, 2.986, 21.195], [4.024, 4.889, 24.56], [0.29, 8.148, 20.286], [0.598, 8.171, 14.222], [3.345, 6.592, 14.319], [1.963, 1.301, 18.875], [3.181, 2.966, 24.729], [0.98, 2.787, 21.186], [10.131, 6.307, 19.205], [6.489, 7.883, 16.705], [5.253, 6.718, 24.842], [2.434, 1.097, 23.137], [1.388, 6.415, 23.297], [0.458, 4.666, 20.61], [6.631, 10.403, 21.319], [5.713, 4.244, 25.346], [9.142, 1.48, 19.767], [5.148, 3.315, 16.875], [6.826, 6.644, 21.475], [0.467, 1.059, 20.254], [6.542, 2.758, 24.427], [1.948, 10.12, 12.316], [7.117, 3.836, 15.338], [7.548, 5.948, 15.894], [0.946, 4.198, 18.63], [8.894, 6.276, 13.87], [10.287, 9.408, 18.85], [3.578, 9.966, 18.318], [0.846, 8.725, 12.579], [6.259, 8.511, 15.078], [4.576, 1.23, 16.578], [0.845, 2.209, 16.389], [0.42, 0.971, 14.053], [2.218, 7.665, 16.006], [-0.084, 5.566, 17.562], [7.05, 2.462, 17.682], [7.371, 7.272, 18.764], [1.926, 1.101, 13.298], [8.932, 2.001, 15.361], [7.476, 2.249, 13.283], [8.786, 8.998, 17.339], [7.459, 10.008, 18.826], [1.352, 5.834, 16.542], [8.229, 3.083, 16.522], [2.271, 8.367, 19.488], [4.966, 9.626, 14.908], [3.303, 3.584, 16.01], [8.008, 8.734, 14.874], [2.523, 4.329, 14.004], [0.014, 4.77, 22.842], [9.522, 8.734, 12.363], [4.079, 3.481, 18.486], [9.347, 7.992, 14.08], [6.0, 6.894, 14.372]]}, "run_times": ["melt and quench of 2 cells with the learned potential PET-MAD, 64 runs (177 atoms): 2,208 to 4,843 s each on 4 vCPUs (AMD EPYC, Intel Xeon).", "r²SCAN relaxation, 127 runs (177 atoms): 506 to 12,526 s each on 16 vCPUs (AMD EPYC, Intel Xeon).", "HSE06 single point, 4 runs (177 atoms): 598 to 713 s each on 16 vCPUs (AMD EPYC).", "r²SCAN relaxation, with no result as it passed its time limit: 21,604 s on 16 vCPUs (AMD EPYC)."]}